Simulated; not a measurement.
{"what": "The passage of one Sb atom through monolayer 1H-MoS₂ with one Mo vacancy.", "series": ["Metals through monolayer 1H-MoS₂ with one Mo vacancy (the metal changes)", "Sb through openings in monolayer 1H-MoS₂ (the opening changes)", "Sb through sheets with one metal vacancy (the sheet changes)"], "method": "Plane-wave PAW DFT in our DFT code, with a smooth cutoff about 450 eV, Gaussian smearing of 0.01 eV, a dipole correction and a search for lower electronic states at each minimum and top. Structures, and every value that names no other method, are from r²SCAN+rVV10 on Γ alone, at its own lattice constant. The values of HSE06+rVV10, rev-vdW-DF2, RPBE are single points at those structures, and not their own minima or saddles. HSE06's rVV10 has our DFT code's own fitted damping. RPBE has no dispersion. Each value under energies includes the change that r²SCAN+rVV10 gave on a Γ-centred 3×3 k-mesh. The periodic cell is neutral, with one guest, and the sheet free-standing, with no substrate, metal film or field. Energies are static, with no zero-point or thermal terms, and with collinear spin and no spin–orbit coupling.", "search": "The learned potential PET-MAD-S 1.6 proposed the structures: it dropped the atom on up to ten spots of each face (or of one, where they're alike) and put it at 16 random places in the sheet, all within 2.4 Å of the defect's middle, and relaxed 4 ways through, of which 1 had its minima relaxed in DFT. The minima and tops given here were then relaxed in r²SCAN+rVV10, with every atom free and the cell fixed, the tops by a climbing elastic band. The atom was also dropped into the widest channel in r²SCAN+rVV10 itself. The path is the lowest over all those hops, which may be joined through copies by symmetry. Hops that looked far lower than the highest weren't climbed. No path was tried on which the atom stays behind in place of one of the sheet's, so a lower route may exist.", "lab_check": "The barriers are unchecked, as we found no measured one for a metal's passage through a known opening. Against related measurements, mostly on supported sheets or bulk crystals, r²SCAN+rVV10 missed two of our marks. Taking a top under the free atom's energy plus 0.3 eV as passable, it gave 4 of 5 reported outcomes (3 of them inferred with DFT's help), but not the only one that was blocked, Au at bilayer silica. For K on graphene it gave a binding 46% (0.46 eV) stronger, and a height just over 7% lower, than those on graphite, against marks of 25% and 7%. It met our marks on 6 bond lengths in graphene's holes (1.2% off on average; 4 are EXAFS fits of N-doped carbon powders) and on adatoms' sites and magnetism (5 of 6 right, but not Co's site).", "known_errors": "The search can miss a lower path or minimum. A second one, with other random starts and twice the effort, moved 5 of 58 random cases' barriers by over 0.1 eV: one down by 0.4 eV (53%), and four up by 8 to 14%. Another learned potential led DFT to a barrier over 0.1 eV lower in 2 of 27 (by 4 to 5%), and to such a deeper minimum in 1 of 28 (by 7% of its binding). Cells about twice as large moved 10 barriers by 0.05 eV on average (1.5% of their mean, but 45% of the smallest), and their binding energies by up to 7%, though the cases that depend most on the k-mesh weren't among them. In 4 cases VASP, on the same structures, differed by up to 0.02 eV in the barrier (at most 8%) and up to 0.13 eV in the binding energy (29% of that one).", "definitions": "A minimum counts if the guest has pulled none of the sheet's atoms from its place and lies within 3.2 Å of the defect's axis, or else only where no other was found. A landing is the lowest such one that an atom dropped from that side relaxed into, which can lie within the sheet, or at which the proposed paths stopped at over 2.1 Å from the middle on that side, if the way from there has the same top. A barrier is the path's top over that landing, so it leaves out the energy to get away again afterwards. The binding energy is the free atom's and the empty sheet's, less that of the deepest minimum that counts, which needn't lie on the path. A height is over the sheet's middle plane, as that lies about the atom. The solid metal is rhombohedral Sb.", "empty_sheet": {"cell": "Mo26S54", "unstrained_lattice_constant_A": 3.172, "faces_are_alike": true, "widest_straight_channel_radius_to_the_nuclei_A": 1.92, "cell_moment_muB": {"r²SCAN+rVV10": 0.0, "HSE06+rVV10": 0.0, "rev-vdW-DF2": 0.0, "RPBE": 0.0}, "highest_filled_and_lowest_empty_level_from_the_upper_vacuum_eV": {"r²SCAN+rVV10": [-5.96, -5.46], "HSE06+rVV10": [-6.27, -5.38]}, "about": "This is the lowest form that was found from starts near the plain cut. One whose atoms have hopped to other sites could be lower.", "largest_move_as_the_opening_relaxed_A": 0.09}, "free_atom_moment_muB": {"r²SCAN+rVV10": 3.0, "HSE06+rVV10": 3.0, "rev-vdW-DF2": 3.0, "RPBE": 3.0}, "outcome": "A trap lies on the path, out of which the atom has to climb about 2.6 eV in r²SCAN+rVV10, more than the barrier from above. In r²SCAN+rVV10 the cell's moment is 3 μB at the upper landing and 1 at the top, so the barrier assumes that the spin changes freely on the way. In r²SCAN+rVV10 the opening holds the atom 4.2 eV more tightly than the perfect sheet does, so getting away costs more than passing.", "energies": {"barrier_from_above_eV": {"r²SCAN+rVV10": 1.41, "HSE06+rVV10": 1.32, "rev-vdW-DF2": 1.28, "RPBE": 1.44}, "binding_energy_eV": {"r²SCAN+rVV10": 4.53, "HSE06+rVV10": 5.62, "rev-vdW-DF2": 4.38, "RPBE": 3.37}, "top_over_the_free_atom_eV": {"r²SCAN+rVV10": -1.97, "HSE06+rVV10": -2.66, "rev-vdW-DF2": -1.98, "RPBE": -1.01}, "top_over_the_deepest_minimum_eV": {"r²SCAN+rVV10": 2.56, "HSE06+rVV10": 2.96, "rev-vdW-DF2": 2.39, "RPBE": 2.36}, "deepest_minimum_over_the_solid_metal_eV": {"r²SCAN+rVV10": -1.74}, "top_over_the_solid_metal_eV": {"r²SCAN+rVV10": 0.82}, "deepest_minimum_over_an_adatom_on_the_perfect_sheet_eV": {"r²SCAN+rVV10": -4.25, "HSE06+rVV10": -5.31, "rev-vdW-DF2": -3.88, "RPBE": -3.57}, "top_over_an_adatom_on_the_perfect_sheet_eV": {"r²SCAN+rVV10": -1.69, "HSE06+rVV10": -2.35, "rev-vdW-DF2": -1.49, "RPBE": -1.21}}, "agreement": {"barrier_from_above": "The 4 functionals span 0.16 eV (11% of r²SCAN+rVV10's value), and agree on the sign.", "binding_energy": "The 4 functionals span 2.25 eV (50% of r²SCAN+rVV10's value), and agree on the sign.", "top_over_the_free_atom": "The 4 functionals span 1.65 eV (84% of r²SCAN+rVV10's value), and agree on the sign."}, "landing_from_above": {"height_A": 2.65, "nearest_neighbours_A": {"S": [2.42, 2.42, 2.42]}, "guest_hirshfeld_moment_muB": 0.07, "guest_bader_charge_e": 1.2, "largest_move_of_a_sheet_atom_A": 0.4, "cell_moment_muB": {"r²SCAN+rVV10": 3.0, "HSE06+rVV10": 3.0, "rev-vdW-DF2": 3.0, "RPBE": 3.0}, "highest_filled_and_lowest_empty_level_from_the_upper_vacuum_eV": {"r²SCAN+rVV10": [-5.4, -4.85], "HSE06+rVV10": [-5.73, -4.7]}}, "deepest_minimum": {"height_A": 0.0, "nearest_neighbours_A": {"S": [2.49, 2.49, 2.54, 2.54, 2.54, 2.54]}, "guest_hirshfeld_moment_muB": 0.03, "guest_bader_charge_e": 1.54, "largest_move_of_a_sheet_atom_A": 0.14, "cell_moment_muB": {"r²SCAN+rVV10": 1.0, "HSE06+rVV10": 1.0, "rev-vdW-DF2": 1.0, "RPBE": 1.0}, "highest_filled_and_lowest_empty_level_from_the_upper_vacuum_eV": {"r²SCAN+rVV10": [-5.82, -5.55], "HSE06+rVV10": [-6.08, -5.41]}}, "top_of_the_path": {"height_A": 1.66, "nearest_neighbours_A": {"S": [2.42, 2.42, 2.42]}, "guest_hirshfeld_moment_muB": 0.61, "guest_bader_charge_e": 1.01, "largest_move_of_a_sheet_atom_A": 0.6, "cell_moment_muB": {"r²SCAN+rVV10": 1.0, "HSE06+rVV10": 1.0, "rev-vdW-DF2": 2.16, "RPBE": 1.0}, "highest_filled_and_lowest_empty_level_from_the_upper_vacuum_eV": {"r²SCAN+rVV10": [-5.35, -5.09], "HSE06+rVV10": [-5.58, -4.95]}, "energy_of_bending_the_sheet_alone_eV": 1.45}, "path": {"about": "From above to below, in r²SCAN+rVV10, without the finer mesh. Energies count from the landing from above, and the images' include the smearing's entropy.", "steps": [{"minimum_eV": 0.0, "height_A": 2.65, "nearest_neighbours_A": {"S": [2.42, 2.42, 2.42]}}, {"hop": "climbed", "top_eV": 1.44, "images_height_A": [2.65, 1.66, 0.98, 0.46, 0.16, 0.0], "images_eV": [0.0, 1.44, 0.38, -0.63, -1.04, -1.15], "images_cell_moment_muB": [3.0, 1.0, 1.0, 1.0, 1.0, 1.0]}, {"minimum_eV": -1.15, "height_A": 0.0, "nearest_neighbours_A": {"S": [2.49, 2.49, 2.54, 2.54, 2.54, 2.54]}}, {"hop": "a copy of another by symmetry", "top_eV": 1.44, "images_height_A": [-0.0, -0.16, -0.46, -0.98, -1.66, -2.65], "images_eV": [-1.15, -1.04, -0.63, 0.38, 1.44, 0.0], "images_cell_moment_muB": [1.0, 1.0, 1.0, 1.0, 1.0, 3.0]}, {"minimum_eV": 0.0, "height_A": -2.65, "nearest_neighbours_A": {"S": [2.42, 2.42, 2.42]}}], "crosses_this_far_from_the_axis_A": 0.0}, "structures": {"about": "Cartesian positions in Å, from r²SCAN+rVV10, of the guest and of 24 of the sheet's atoms about its way.", "cell": [[14.276, 8.242, 0.0], [-14.276, 8.242, 0.0], [0.0, 0.0, 17.0]], "empty": ["Mo 3.17 -0.05 0.00", "S -3.13 1.81 1.54", "S -3.13 1.81 -1.54", "S 1.66 -0.96 1.57", "S 1.66 -0.96 -1.57", "Mo -1.54 2.77 0.00", "S 0.00 1.92 1.57", "S 0.00 1.92 -1.57", "Mo 1.54 2.77 0.00", "S 3.13 1.81 1.55", "S 3.13 1.81 -1.55", "Mo -1.63 -2.72 0.00", "S 0.00 -3.61 1.55", "S 0.00 -3.61 -1.55", "Mo 1.63 -2.72 0.00", "S 3.20 -3.68 1.55", "S 3.20 -3.68 -1.55", "S -3.20 -3.68 1.55", "S -3.20 -3.68 -1.55", "S -4.79 -0.93 1.55", "S -4.79 -0.93 -1.55", "Mo -3.17 -0.05 0.00", "S -1.66 -0.96 1.57", "S -1.66 -0.96 -1.57"], "landing_from_above": ["Sb 0.00 0.00 2.82", "Mo 3.23 -0.01 0.06", "S -3.20 1.85 1.58", "S -3.12 1.80 -1.52", "S 1.91 -1.10 1.84", "S 1.53 -0.88 -1.31", "Mo -1.60 2.80 0.06", "S 0.00 2.21 1.84", "S 0.00 1.76 -1.30", "Mo 1.60 2.80 0.06", "S 3.20 1.85 1.58", "S 3.12 1.80 -1.52", "Mo -1.62 -2.79 0.06", "S 0.00 -3.70 1.58", "S 0.00 -3.61 -1.52", "Mo 1.62 -2.79 0.06", "S 3.24 -3.74 1.56", "S 3.16 -3.65 -1.56", "S -3.24 -3.74 1.56", "S -3.16 -3.65 -1.56", "S -4.86 -0.93 1.56", "S -4.74 -0.91 -1.56", "Mo -3.23 -0.01 0.06", "S -1.91 -1.11 1.84", "S -1.53 -0.88 -1.31"], "deepest_minimum": ["Sb 0.00 0.01 0.00", "Mo 3.30 0.00 0.00", "S -3.19 1.84 1.55", "S -3.19 1.84 -1.55", "S 1.74 -1.00 1.56", "S 1.74 -1.00 -1.56", "Mo -1.64 2.84 0.00", "S 0.00 1.96 1.55", "S 0.00 1.96 -1.55", "Mo 1.64 2.84 0.00", "S 3.19 1.84 1.55", "S 3.19 1.84 -1.55", "Mo -1.70 -2.84 0.00", "S 0.00 -3.64 1.53", "S 0.00 -3.64 -1.53", "Mo 1.70 -2.84 0.00", "S 3.25 -3.71 1.58", "S 3.25 -3.71 -1.58", "S -3.25 -3.71 1.58", "S -3.24 -3.71 -1.58", "S -4.83 -0.94 1.57", "S -4.83 -0.94 -1.57", "Mo -3.30 0.00 0.00", "S -1.74 -1.00 1.55", "S -1.74 -1.00 -1.56"], "top_of_the_path": ["Sb 0.00 0.00 1.88", "Mo 3.27 -0.04 0.10", "S -3.21 1.85 1.61", "S -3.10 1.79 -1.47", "S 2.10 -1.21 1.90", "S 1.55 -0.90 -1.24", "Mo -1.60 2.85 0.10", "S 0.00 2.42 1.90", "S 0.00 1.79 -1.24", "Mo 1.60 2.85 0.10", "S 3.21 1.85 1.61", "S 3.10 1.79 -1.47", "Mo -1.67 -2.81 0.10", "S 0.00 -3.71 1.61", "S 0.00 -3.58 -1.47", "Mo 1.67 -2.81 0.10", "S 3.29 -3.79 1.56", "S 3.17 -3.65 -1.56", "S -3.29 -3.79 1.56", "S -3.17 -3.65 -1.56", "S -4.93 -0.96 1.56", "S -4.75 -0.92 -1.56", "Mo -3.27 -0.04 0.10", "S -2.10 -1.21 1.90", "S -1.55 -0.90 -1.24"]}, "run_times": ["relaxation with r²SCAN+rVV10 in our DFT code (3 atoms): 6 s on 8 vCPUs (AMD EPYC).", "starting structures, relaxed by the learned potential PET-MAD-S 1.6 (80 atoms): 63 s on 4 vCPUs (AMD EPYC).", "r²SCAN+rVV10 relaxations in our DFT code, with searches for lower electronic states, 25 runs (80 to 81 atoms): 99 to 829 s each on 16 vCPUs (AMD EPYC, Intel Xeon).", "a search for resting places and paths, by the learned potential PET-MAD-S 1.6 (81 atoms): 249 s on 8 vCPUs (Intel Xeon).", "r²SCAN+rVV10 climbing elastic band in our DFT code, with a search for lower electronic states at its top (81 atoms): 1,175 s on 16 vCPUs (AMD EPYC).", "single points in our DFT code, with searches for lower electronic states, by r²SCAN+rVV10, rev-vdW-DF2, RPBE, 5 runs (1 to 81 atoms): 48 to 1,946 s each on 16 vCPUs (AMD EPYC).", "HSE06+rVV10 single point in our DFT code, started from r²SCAN+rVV10's, with searches for lower electronic states, 5 runs (1 to 81 atoms): 15 to 57 s each on one H200.", "single points in our DFT code, with searches for lower electronic states, by r²SCAN+rVV10 (80 atoms): 121 s on 16 vCPUs (AMD EPYC).", "r²SCAN+rVV10 relaxation of the solid metal in our DFT code (2 atoms): 16 s on 8 vCPUs (AMD EPYC)."]}